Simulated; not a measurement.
{"fragment": "SiH2Br", "formula": "SiH2Br", "face": "NbSi₂(10-12)", "about": "Part of a network of reactions for the thermal atomic layer deposition of NbSi2 on itself. The slab was cut from the crystal at rev-vdW-DF2's lattice (a = 4.810, c = 6.607 Å), and is 7.6 Å thick, with its lowest 52% of atoms held and Si outermost. In rev-vdW-DF2 it had the lowest surface energy, by only 1 to 3%, of 24 endings of 6 low-index faces that aren't polar, each in its smallest cell, at chemical potentials midway between those of the film's equilibria with its two neighbouring solids. In rev-vdW-DF2's tests of this slab with Cl, CO and an adatom, a finer k-mesh than the energies' moved an energy of adsorption by up to 0.006 eV (0.5%), a wider cell (where the site was the same) by 0.01 eV (1.0%), and more held layers by 0.03 eV (2.5%), where the percentages are of those energies' mean size.", "method": "Plane-wave PAW DFT. rev-vdW-DF2 made the structures and vibrations, from starts that learned potentials proposed, and r²SCAN+rVV10, optB88-vdW and RPBE are single points on those structures. optB88-vdW is close kin to rev-vdW-DF2, so their agreement shows little, and RPBE has no dispersion, so it binds large fragments too weakly. A star marks what is adsorbed. Each fragment is alone in its cell on a clean face, where a film that grows is crowded and rough. Energies are electronic, with no zero-point energy unless they say so. The slab is Nb27Si60, with its lowest 45 atoms held, in a cell of 1.53 nm² by 25 Å, with a dipole correction. Its k-mesh is 2×2 shifted for structures and 3×3 shifted for energies, which are extrapolated from a Gaussian smearing of 0.2 eV. Each energy had a search for lower electronic states. rev-vdW-DF2's also tested for a magnet, and the other methods have spin only where it found one. Free molecules and solids were relaxed in rev-vdW-DF2 too, in cells and meshes of their own, and each method has one cutoff for them and the slab. Atoms count as bonded within 1.22 times the sum of their covalent radii plus 0.1 Å, and hollows of different stacking aren't told apart. Wavenumbers are with the slab held still, so by the reduced mass the stretch of a bond to one of its atoms is too low, by up to about half where that atom is much the lighter.", "search": "The learned potential PET-MAD relaxed 40 starts, which were made by docking it at random sites. It then tried 16 changes to the lowest. Another learned potential relaxed 96 more starts. DFT relaxed 5 of the proposed structures.", "known_errors": ["Against 9 binding energies of H, O and small molecules on Ru, Rh and Ir, derived from measurements, the mean absolute error was 0.33 eV (29% of the mean size) in rev-vdW-DF2, 0.49 (43%) in r²SCAN+rVV10, 0.33 (29%) in optB88-vdW and 0.29 (25%) in RPBE. In rev-vdW-DF2, all of them were too strong. RPBE's error is mostly that of NH₃ and two alkanes, which it binds too weakly or not at all. In rev-vdW-DF2, 7 differences between them of over 0.2 eV (0.61 on average) were 25% off, and 100% had the right sign. So rev-vdW-DF2 missed our pass mark (0.2 eV and 25%, with differences under 50% off and 85% right in sign). Trends between faces are barely tested. No measured case had a halogen, a precursor or a large ligand, or was on Mo or a compound.", "A random 75 early fragments were searched again, about three times as hard and from another seed. In rev-vdW-DF2 that found a state over 0.1 eV lower (3% of a mean formation energy) in 6 of them, by at most 0.8 eV. The larger ones among them had had about 50 to 65 starts on PET-MAD, where later ones have 112."], "first_starts_that_became_something_else_on_PET-MAD": {"SiH2* + Br*": 6, "SiBr* + 2 H*": 1}, "formation_energy_eV": {"reaction": "SiH4(g) + HBr(g) → SiH2Br* + 1.5 H2(g)", "rev-vdW-DF2": -1.84, "r²SCAN+rVV10": -1.9, "optB88-vdW": -1.65, "RPBE": -1.06, "range": "0.84 eV, 52% of their mean size (0.25 eV without RPBE)", "signs": "agree"}, "in_rev-vdW-DF2": {"bonded": "Si to 2 Nb and 2 Si; H to 1 Nb (×2)", "bonds_to_the_slab_Å": {"Si1–Si(s)": [2.48, 2.54], "Si1–Nb(s)": [2.6, 2.66], "H2–Nb(s)": [1.92], "H3–Nb(s)": [1.88]}, "own_bonds_Å": {"Si1–H2": 1.74, "Si1–H3": 1.73, "Si1–Br4": 2.25}, "bader_charge_e": -0.55, "bader_charges_e": {"Si1": 1.1, "H2": -0.52, "H3": -0.51, "Br4": -0.62}, "work_function_eV": {"clean": 4.98, "with_it": 5.05}, "d_band_centre_of_the_bonded_atoms_when_clean_eV": 0.6, "largest_move_of_a_slab_atom_Å": 0.15, "wavenumbers_cm-1": "44 50 128 221 268 436 556 579 988 1079 1377 1446", "poses_and_their_eV_above_it_on_the_structures_mesh": [["Si to 2 Nb and 2 Si; H to 1 Nb (×2)", 0.0], ["Si to 1 Nb and 1 Si; H to 1 Nb", 0.06], ["Si to 1 Nb and 1 Si; H to 1 Nb", 0.12], ["Si to 1 Nb and 1 Si; H to 1 Nb", 0.17]], "structure_Å": "Si1 0.00 0.00 0.50; H2 0.63 -1.60 0.70; H3 -1.59 -0.67 0.44; Br4 -0.22 0.35 2.71; Nb(s) -1.78 -0.47 -1.42; Nb(s) 1.22 -1.61 -1.13; Si(s) -0.87 2.09 -0.64; Si(s) 2.11 0.93 -0.40"}, "doubts": ["Some of these results are doubtful; see the notes after them."], "notes_on_the_results": {"doubts": ["In DFT 1 of its 5 starts didn't stay whole, and the lowest of those became SiH2* + Br*, so this minimum may be a high and short-lived one, whose energy is no guide to how strongly the face binds it."]}, "run_times": ["a search for a fragment's poses with the learned potential PET-MAD (91 atoms): 216 s on 16 vCPUs (AMD EPYC).", "relaxations with a learned potential, and not DFT (91 atoms): 7 s on one shared H100.", "rev-vdW-DF2 relaxation of a slab, 6 runs (87 to 91 atoms): 33 to 285 s each on 16 vCPUs (AMD EPYC, Intel Xeon).", "rev-vdW-DF2 single point on a slab, with a search for lower electronic states, 4 runs (87 to 91 atoms): 16 to 201 s each on 16 vCPUs (AMD EPYC).", "r²SCAN+rVV10 single point on a slab, with a search for lower electronic states, 2 runs (87 to 91 atoms): 89 to 216 s each on 16 vCPUs (AMD EPYC).", "optB88-vdW single point on a slab, with a search for lower electronic states, 2 runs (87 to 91 atoms): 42 to 48 s each on 16 vCPUs (AMD EPYC).", "RPBE single point on a slab, with a search for lower electronic states, 2 runs (87 to 91 atoms): 24 to 36 s each on 16 vCPUs (AMD EPYC).", "rev-vdW-DF2 force constants of an adsorbate by finite differences in the DFT code (91 atoms): 292 s on 16 vCPUs (AMD EPYC)."]}